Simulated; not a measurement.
{"formula": "Bi4V2O11", "space_group": "P1", "property": "effective masses", "method": {"name": "r²SCAN without spin–orbit coupling or phonons, as the bare bands' conductivity masses, averaged over each edge's carriers at 300 K", "program": "The DFT code and BoltzTraP2 26.3.1"}, "notes": ["A carrier's mass is the harmonic mean over directions.", "The distance to the next band is the least at one k-point, among the states within 0.1 eV of the edge.", "Spin–orbit coupling on its heavy atoms can change the masses markedly.", "Coordinates of k are in the reciprocal axes of the conventional cell.", "The remaining notes are on the crystal's structure and ground state.", "With spin–orbit coupling a gap in r²SCAN is usually too narrow, so it needn't be nearer the real one than the gap without."], "caution": "Some of these results are doubtful; see the notes after them.", "values": {"electron_mass_mₑ": 5.4, "electron_masses_by_direction_mₑ": {"at 24° from the normal to the bc plane": 3.3, "at 12° from c": 6.6, "at 4° from the normal to the ac plane": 9.5}, "electron_density_of_states_mass_mₑ": 7.5, "effective_density_of_conduction_states_at_300_K_per_cm3": 5.1e+20, "conduction_bottom_at": "near k = (−0.01, 0.37, 0.46)", "distance_to_the_next_conduction_band_eV": 0.05, "hole_mass_mₑ": 5.6, "hole_masses_by_direction_mₑ": {"at 11° from b": 3.1, "at 14° from the normal to the bc plane": 5.4, "at 5° from the normal to the ab plane": 34}, "hole_density_of_states_mass_mₑ": 5.6, "effective_density_of_valence_states_at_300_K_per_cm3": 3.4e+20, "valence_top_at": "Γ", "distance_to_the_next_valence_band_eV": 0.14}, "structure": {"cell": {"a": 5.711, "b": 6.886, "c": 8.475, "alpha": 76.56, "beta": 75.04, "gamma": 69.87}, "sites": [["Bi", "1a", 0, 0, 0], ["Bi", "1a", 0.0736, 0.4235, 0.6472], ["Bi", "1a", 0.579, 0.604, 0.3436], ["Bi", "1a", 0.9062, -0.0051, 0.5398], ["V", "1a", 0.4451, 0.1384, 0.2945], ["V", "1a", 0.5839, 0.8214, 0.9024], ["O", "1a", 0.0208, 0.059, 0.7404], ["O", "1a", 0.1744, 0.0928, 0.2877], ["O", "1a", 0.217, 0.6985, 0.5122], ["O", "1a", 0.3456, 0.7186, 0.011], ["O", "1a", 0.4012, 0.297, 0.4414], ["O", "1a", 0.4439, 0.0746, 0.8564], ["O", "1a", 0.5894, 0.2403, 0.1142], ["O", "1a", 0.659, 0.8958, 0.3561], ["O", "1a", 0.7524, 0.7292, 0.7172], ["O", "1a", 0.7974, 0.7762, 0.0321], ["O", "1a", 0.8289, 0.4218, 0.5027]], "relaxed_in": "r²SCAN", "starting_structure": "a calculated one from the Alexandria database"}, "ground_state": {"method": "r²SCAN", "program": "dft", "energy_above_hull_meV_per_atom": 80, "magnetic_order": "none"}, "notes_on_the_results": {"notes": ["HSE06 puts the conduction bottom at zone-boundary point k = (0.5, 0.5, 0.5), so the electrons' masses may differ from these.", "The remaining notes are on the crystal's structure and ground state.", "Such an estimate is often off by about 10 meV per atom. The estimate rests on a structure that a learned potential relaxed, and DFT didn't.", "Another structure of this formula, one from the Materials Project in space group P2_1/c, lies 75 meV per atom below the crystal.", "Without spin–orbit coupling, a wide gap in r²SCAN of an oxide of Bi is typically within about 10% of the measured edge of absorption."], "on_the_method": {"known_error": "We have no test on bands as narrow as its electrons' and holes', whose masses depend strongly on the functional, and whose real carriers often hop as small polarons."}}, "run_times": {"this_property": ["r²SCAN single point with band energies, 5 runs (17 atoms, 32 k-points): from 10 s (bands at 27 k-points) to 1.9 min (bands at 320 k-points) on 16 vCPUs (Intel Xeon), summing to 3.6 min.", "r²SCAN single point with band energies (17 atoms, 32 k-points, bands at 1 k-point): 22 s on 4 vCPUs (Intel Xeon).", "BoltzTraP2, band interpolation and Boltzmann transport (17 atoms, 7 bands, 390 irreducible k-points): 8 s on 4 vCPUs (Intel Xeon).", "Together these used 59 vCPU-minutes."]}}